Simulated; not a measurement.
{"material": "amorphous SiO₂/largely crystalline HfO₂ with an oxide layer of Mo", "family": "dipole layers between amorphous silica and largely crystalline hafnia", "design": {"dopant": "Mo", "codopant": null, "share": 50}, "added_cations_1e14_per_cm2": {"Mo": 7.26}, "method": "Learned potentials made this structure. NEP89 quenched the two films, and PET-MAD relaxed them, and then, with every mass set to 25 u, melted the middle of the stack at 5000 K, held it at 3200 K for 4.5 ps, cooled it to 1400 K in 9 ps and then to 100 K, and relaxed it. r²SCAN at 500 eV (PAW, Γ point, dipole correction) then relaxed it for up to 12 steps, towards 0.12 eV/Å. Atoms tagged 0 stayed where the potentials put them, and those tagged 2 moved as one body. The undoped stacks' and crystalline oxides' values were calculated beforehand in the DFT code, with the same PAW files. A threshold shift is the vacuum step of a blank, which is the same stack with a layer of HfO₂, less this stack's.", "check_against_measurements": "This method missed its check: for six elements, differences between mean shifts were 0.32 V off, where 0.25 was allowed and predicting no change gives 0.44. That supports a large change's direction, and not its size. The other quantities are unchecked. No measured shift was compared for Mo.", "limits": "There is no silicon channel, gate metal or fixed charge, and the layer was put at the interface by hand. The potentials have no explicit long-range electrostatics. PET-MAD's energies favour large dipoles more than r²SCAN's do, so it probably exaggerates differences between layers. The slab's free faces can set its gap. The melt's height is fixed by an assumed volume for each oxide, which the added thickness mostly repeats.", "note": "This is one small glass. Its step scatters from glass to glass by 0.6 to 1.2 V, depending on the layer, so only the mean of many is a prediction. A state's shares are as the DFT code divides it among the atoms, and another division would give other shares.", "zero_of_the_shifts": "The blank only adds HfO₂ to HfO₂, which should shift nothing, yet its vacuum step lies 0.26 ± 0.05 V from that of the stack with no layer, for an unknown cause. So the zero of these shifts is unsure by about that much, and those from the blank were mostly more negative than the measured ones. This layer's mean shift is negative from the blank and positive from the stack with no layer, so the calculation doesn't show which way it moves a threshold.", "threshold_shift_of_all_cells_V": {"mean": -0.252, "standard_error": 0.083, "cells": 124, "mean_from_the_stack_with_no_layer": 0.008}, "r2SCAN": {"vacuum_step_hafnia_less_silica_eV": -1.088, "slab_gap_eV": 2.185, "highest_filled_state_shares": {"O": 0.95, "Si": 0.0, "Hf": 0.05, "Mo": 0.0}, "lowest_empty_state_shares": {"O": 0.36, "Si": 0.0, "Hf": 0.05, "Mo": 0.6}, "threshold_shift_V": -0.689, "largest_force_left_eV_per_angstrom": 0.056, "dopants": {"Mo": {"effective_coordination_number": 4.35, "oxygen_bond_angstrom": 1.823, "share_of_its_oxygens_on_Si": 0.22, "share_of_its_oxygens_on_Hf": 0.53}}, "Si_O_Si_bridges": 43, "oxygens_on_one_Si": 10, "O_O_bonds": 0}, "structure_from_the_learned_potentials": {"cell_angstrom": [10.5, 10.5, 31.0], "elements": "O O Si O Si Si Si O O O O Si O O O O O O O Si O Si O Si O Si Si O O Si O Si O O O O O Si O O Si O Si Si O O Si O O O O Si Si O O O Si O Si O O O O O O O O Si O Si Si O O O O O Hf O O Hf Hf Hf O O Hf O O O O O Hf O O Hf Hf Hf Hf O O O O O Hf O Hf O O O Hf O O O O O O O Hf Hf Hf Hf Hf O Hf Hf O O O O O O Hf O O Hf O O O Hf O O Hf O O O O O Mo O Mo O O O Mo O O O Mo O O Mo O Mo O O O O O O Mo O O O O O Mo O", "tags": "10101110010010010110101010010010010000111011101000000100111001110110001011212111111121122221121212111121122121122222111111212111111121111221111111111111111111111111111111111111", "positions_angstrom": [[3.636, 1.325, 9.939], [4.858, 1.587, 7.551], [4.99, 6.89, 9.473], [4.294, 5.002, 6.629], [0.502, 1.79, 12.621], [3.483, 1.92, 11.446], [0.018, 5.012, 16.442], [9.667, 4.363, 6.033], [8.791, 8.791, 8.177], [1.968, 1.536, 11.942], [9.619, 6.216, 7.697], [8.195, 3.984, 6.654], [4.237, 6.042, 10.684], [8.882, 0.385, 5.082], [7.023, 5.058, 6.298], [10.12, 3.879, 10.233], [2.601, 3.229, 5.818], [4.643, 1.373, 12.475], [7.865, 2.492, 10.543], [2.325, 1.642, 5.918], [3.283, 5.148, 13.248], [7.65, 1.052, 5.928], [4.629, 9.414, 18.532], [9.894, 7.629, 8.433], [6.282, 1.515, 15.001], [5.708, 5.776, 6.886], [1.197, 8.036, 6.157], [9.86, 5.782, 12.096], [0.794, 8.129, 7.755], [0.125, 5.529, 6.603], [5.834, 8.13, 10.15], [8.999, 10.402, 8.182], [2.305, 1.253, 7.521], [0.451, 0.981, 14.044], [0.942, 1.291, 5.176], [7.701, 0.554, 7.48], [5.988, 5.991, 8.474], [3.509, 1.893, 8.428], [7.37, 10.298, 11.156], [7.913, 7.682, 11.646], [3.301, 5.023, 11.574], [0.524, 9.231, 5.305], [6.752, 8.772, 11.354], [4.878, 1.452, 14.107], [0.358, 3.41, 12.69], [8.339, 3.732, 8.251], [0.296, 4.57, 11.552], [3.242, 3.494, 8.438], [4.696, 9.592, 6.994], [5.389, 7.23, 6.224], [7.774, 2.646, 5.875], [4.857, 0.524, 6.293], [4.173, 8.086, 6.902], [7.98, 5.292, 10.387], [3.883, 7.493, 8.396], [3.593, 0.827, 5.309], [8.527, 3.842, 9.846], [1.232, 5.378, 15.357], [8.858, 6.524, 11.048], [1.544, 5.079, 7.263], [6.196, 0.616, 5.394], [9.176, 4.587, 15.601], [3.766, 3.504, 11.325], [9.864, 7.274, 10.001], [0.556, 6.672, 5.536], [9.316, 0.49, 9.613], [1.746, 5.162, 11.149], [10.387, 0.167, 5.662], [2.803, 8.039, 6.041], [2.924, 4.26, 7.033], [8.471, 0.997, 10.877], [10.269, 0.291, 7.272], [5.118, 2.776, 22.558], [8.59, 1.031, 23.089], [6.135, 4.526, 24.094], [4.988, 3.608, 18.611], [1.86, 6.273, 25.071], [7.61, 6.504, 21.453], [9.946, 9.106, 16.366], [1.602, 6.185, 21.25], [6.607, 6.488, 19.575], [6.683, 2.654, 19.395], [0.048, 8.58, 18.625], [8.582, 8.084, 23.101], [9.545, 1.024, 24.849], [4.654, 6.386, 18.819], [1.743, 0.292, 17.536], [6.133, 1.026, 24.101], [8.331, 2.774, 25.196], [3.189, 8.024, 25.032], [7.023, 6.279, 23.476], [5.39, 1.077, 19.748], [2.366, 6.63, 19.429], [1.86, 9.77, 25.074], [4.194, 8.031, 23.241], [7.023, 2.775, 23.476], [3.389, 0.897, 18.938], [8.329, 6.268, 25.191], [5.544, 8.147, 20.318], [6.872, 2.235, 17.377], [10.008, 6.099, 20.888], [1.198, 4.576, 19.87], [9.547, 4.525, 24.836], [3.26, 8.032, 21.267], [8.856, 7.738, 17.535], [3.185, 1.022, 25.022], [0.108, 2.766, 24.133], [0.162, 1.4, 19.382], [7.023, 9.776, 23.479], [8.491, 4.536, 23.07], [2.532, 6.194, 23.141], [8.328, 9.77, 25.202], [0.107, 6.272, 24.135], [0.107, 9.77, 24.144], [6.132, 8.026, 24.103], [0.82, 4.519, 25.909], [4.088, 4.467, 23.146], [4.03, 1.108, 23.086], [6.598, 9.903, 19.576], [8.699, 4.547, 21.049], [3.28, 4.586, 19.176], [9.199, 1.368, 16.774], [9.545, 8.024, 24.845], [9.251, 8.082, 21.204], [3.187, 4.526, 25.021], [2.586, 9.717, 23.212], [9.013, 3.636, 19.062], [10.228, 10.036, 21.22], [3.042, 0.791, 21.194], [2.66, 8.05, 17.412], [5.132, 2.972, 16.582], [5.054, 9.785, 22.697], [0.82, 1.024, 25.918], [9.116, 1.202, 21.089], [10.173, 8.762, 13.292], [6.228, 4.743, 15.99], [3.423, 4.78, 21.112], [1.859, 2.771, 25.069], [0.819, 8.019, 25.916], [7.53, 9.787, 21.431], [1.733, 9.712, 21.367], [4.174, 1.413, 17.212], [10.148, 3.017, 21.159], [2.708, 2.798, 23.254], [1.49, 9.242, 15.303], [1.868, 2.916, 14.781], [4.223, 8.9, 13.66], [4.19, 0.042, 14.583], [1.264, 9.126, 17.364], [7.55, 6.252, 17.913], [2.918, 8.741, 12.597], [2.437, 2.686, 19.011], [10.401, 9.79, 14.583], [3.477, 4.421, 16.528], [7.978, 7.291, 15.605], [4.339, 2.907, 14.612], [2.699, 4.353, 14.884], [6.854, 4.587, 20.102], [10.248, 6.341, 17.272], [7.611, 5.567, 15.258], [7.329, 5.458, 13.603], [7.733, 0.727, 16.28], [0.511, 3.747, 17.35], [7.548, 2.643, 21.414], [2.373, 9.46, 19.461], [4.216, 7.601, 14.743], [8.054, 8.204, 19.436], [7.951, 0.95, 19.476], [0.297, 3.126, 19.156], [0.757, 7.933, 21.762], [5.08, 6.281, 22.696], [8.439, 10.369, 14.822], [7.305, 9.854, 17.413], [5.812, 8.864, 12.684], [3.823, 8.009, 19.42], [9.64, 1.18, 11.976]]}, "structure_after_r2SCAN": {"cell_angstrom": [10.5, 10.5, 31.0], "elements": "O O Si O Si Si Si O O O O Si O O O O O O O Si O Si O Si O Si Si O O Si O Si O O O O O Si O O Si O Si Si O O Si O O O O Si Si O O O Si O Si O O O O O O O O Si O Si Si O O O O O Hf O O Hf Hf Hf O O Hf O O O O O Hf O O Hf Hf Hf Hf O O O O O Hf O Hf O O O Hf O O O O O O O Hf Hf Hf Hf Hf O Hf Hf O O O O O O Hf O O Hf O O O Hf O O Hf O O O O O Mo O Mo O O O Mo O O O Mo O O Mo O Mo O O O O O O Mo O O O O O Mo O", "tags": "10101110010010010110101010010010010000111011101000000100111001110110001011212111111121122221121212111121122121122222111111212111111121111221111111111111111111111111111111111111", "positions_angstrom": [[3.668, 1.316, 9.919], [4.858, 1.587, 7.551], [5.018, 6.924, 9.457], [4.294, 5.002, 6.629], [0.542, 1.875, 12.542], [3.512, 1.96, 11.396], [0.12, 5.263, 16.259], [9.667, 4.363, 6.033], [8.791, 8.791, 8.177], [1.988, 1.595, 11.856], [9.619, 6.216, 7.697], [8.195, 3.984, 6.654], [4.281, 6.075, 10.654], [8.882, 0.385, 5.082], [7.023, 5.058, 6.298], [10.136, 3.939, 10.2], [2.601, 3.229, 5.818], [4.664, 1.401, 12.409], [7.883, 2.544, 10.549], [2.325, 1.642, 5.918], [3.364, 5.247, 13.161], [7.65, 1.052, 5.928], [4.771, 9.709, 18.332], [9.894, 7.629, 8.433], [6.411, 1.635, 14.784], [5.708, 5.776, 6.886], [1.197, 8.036, 6.157], [9.897, 5.835, 12.08], [0.794, 8.129, 7.755], [0.125, 5.529, 6.603], [5.865, 8.17, 10.122], [8.999, 10.402, 8.182], [2.305, 1.253, 7.521], [0.568, 1.096, 13.977], [0.942, 1.291, 5.176], [7.701, 0.554, 7.48], [5.988, 5.991, 8.474], [3.509, 1.893, 8.428], [7.378, 10.357, 11.137], [7.957, 7.761, 11.606], [3.335, 5.065, 11.512], [0.524, 9.231, 5.305], [6.774, 8.826, 11.328], [4.942, 1.537, 14.027], [0.405, 3.485, 12.642], [8.339, 3.732, 8.251], [0.329, 4.64, 11.503], [3.242, 3.494, 8.438], [4.696, 9.592, 6.994], [5.389, 7.23, 6.224], [7.774, 2.646, 5.875], [4.857, 0.524, 6.293], [4.173, 8.086, 6.902], [7.996, 5.338, 10.383], [3.883, 7.493, 8.396], [3.593, 0.827, 5.309], [8.538, 3.888, 9.84], [1.346, 5.585, 15.184], [8.878, 6.569, 11.044], [1.544, 5.079, 7.263], [6.196, 0.616, 5.394], [9.273, 4.869, 15.415], [3.786, 3.541, 11.272], [9.902, 7.286, 9.995], [0.556, 6.672, 5.536], [9.322, 0.518, 9.6], [1.78, 5.213, 11.088], [10.387, 0.167, 5.662], [2.803, 8.039, 6.041], [2.924, 4.26, 7.033], [8.485, 1.046, 10.861], [10.269, 0.291, 7.272], [5.325, 3.013, 22.298], [8.794, 1.273, 22.833], [6.342, 4.769, 23.83], [5.18, 3.833, 18.402], [2.067, 6.516, 24.807], [7.81, 6.742, 21.196], [10.132, 9.365, 16.267], [1.789, 6.404, 21.014], [6.763, 6.706, 19.33], [6.904, 2.894, 19.144], [0.192, 8.771, 18.524], [8.797, 8.326, 22.837], [9.752, 1.267, 24.585], [4.828, 6.616, 18.554], [1.885, 0.501, 17.305], [6.34, 1.269, 23.838], [8.538, 3.017, 24.932], [3.397, 8.267, 24.769], [7.23, 6.522, 23.212], [5.586, 1.335, 19.52], [2.544, 6.846, 19.208], [2.067, 10.013, 24.811], [4.404, 8.274, 22.98], [7.23, 3.018, 23.213], [3.575, 1.119, 18.718], [8.536, 6.511, 24.928], [5.717, 8.369, 20.045], [7.047, 2.451, 17.126], [10.202, 6.328, 20.65], [1.383, 4.796, 19.654], [9.754, 4.768, 24.572], [3.455, 8.296, 20.994], [8.984, 7.998, 17.331], [3.393, 1.265, 24.758], [0.316, 3.009, 23.869], [0.376, 1.598, 19.193], [7.23, 10.019, 23.216], [8.694, 4.771, 22.81], [2.752, 6.447, 22.884], [8.536, 10.013, 24.938], [0.315, 6.515, 23.872], [0.314, 10.013, 23.88], [6.34, 8.269, 23.839], [1.027, 4.762, 25.645], [4.299, 4.707, 22.883], [4.238, 1.348, 22.83], [6.758, 10.151, 19.336], [8.893, 4.787, 20.786], [3.458, 4.822, 18.914], [9.344, 1.594, 16.507], [9.752, 8.267, 24.581], [9.448, 8.322, 20.928], [3.395, 4.769, 24.757], [2.8, 9.961, 22.954], [9.17, 3.809, 18.863], [10.398, 10.267, 21.015], [3.224, 1.019, 20.922], [2.877, 8.268, 17.269], [5.305, 3.203, 16.392], [5.265, 10.027, 22.424], [1.027, 1.267, 25.654], [9.308, 1.437, 20.822], [10.346, 8.868, 13.15], [6.316, 4.996, 15.782], [3.635, 5.002, 20.856], [2.066, 3.014, 24.805], [1.026, 8.262, 25.652], [7.722, 10.029, 21.175], [1.896, 9.953, 21.138], [4.348, 1.638, 16.999], [10.362, 3.26, 20.934], [2.911, 3.037, 22.99], [1.664, 9.312, 15.156], [1.927, 3.069, 14.751], [4.275, 8.965, 13.662], [4.274, 0.134, 14.553], [1.441, 9.319, 17.278], [7.694, 6.474, 17.656], [2.981, 8.768, 12.596], [2.583, 2.918, 18.748], [10.595, 9.88, 14.451], [3.594, 4.614, 16.424], [8.101, 7.584, 15.405], [4.41, 3.016, 14.482], [2.783, 4.491, 14.798], [7.034, 4.824, 19.873], [10.395, 6.615, 17.066], [7.71, 5.852, 15.097], [7.424, 5.73, 13.444], [7.893, 0.907, 16.035], [0.608, 4.003, 17.167], [7.754, 2.871, 21.161], [2.488, 9.677, 19.205], [4.291, 7.659, 14.736], [8.196, 8.42, 19.203], [8.141, 1.168, 19.223], [0.505, 3.334, 18.961], [0.959, 8.164, 21.501], [5.294, 6.526, 22.422], [8.595, 10.495, 14.629], [7.473, 10.052, 17.205], [5.848, 8.92, 12.662], [3.999, 8.231, 19.161], [9.674, 1.248, 11.942]]}, "run_times": ["melt and quench of 2 cells with the learned potential PET-MAD, 64 runs (176 atoms): 2,245 to 7,920 s each on 4 vCPUs (AMD EPYC, Intel Xeon).", "r²SCAN relaxation, 128 runs (176 atoms): 134 to 1,519 s each on 16 vCPUs (AMD EPYC, Intel Xeon).", "HSE06 single point, 4 runs (176 atoms): 613 to 1,022 s each on 16 vCPUs (AMD EPYC, Intel Xeon)."]}